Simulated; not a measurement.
{"formula": "VPd2", "space_group": "Immm", "property": "core-level shift in X-ray photoemission", "of": {"line": "V 2p", "reference": "vanadium, in space group 229"}, "method": {"name": "r²SCAN without spin–orbit coupling, with a core electron lifted to the Fermi level on one atom in a supercell of 36 atoms, and the valence electrons relaxed (ΔSCF). Our own script subtracts the reference crystal's result", "program": "VASP 6.6.1", "known_error": "Our only tests on magnets were ten lines of Fe, Co, Ni, NiO, Co₃Sn₂S₂, CuBi₂O₄ and VN (to which r²SCAN gives moments), of which divalent Cu's lay 1.5 eV below the measured one, and the others from 0.7 below to 0.4 above, while in ionic oxides without moments most lines were about 1 eV too high."}, "notes": ["A positive shift is a higher binding energy than the reference's. The initial-state part is from the level's depth in the ground state, and the screening part is positive where the hole is screened less well than in the reference. Satellites, vibrations and surfaces are left out.", "The level's depth is from the crystal's own cell, and the screening part from two runs of the supercell with the same settings, with the hole and without. There the hole's atom is a species of its own, and the others may have softer PAW files.", "The reference was calculated at its measured structure.", "The remaining notes are on the crystal's structure and ground state.", "r²SCAN can give a metal moments that are too large, or that the real one lacks, and can choose the wrong order.", "r²SCAN's large moments on V made several metals' volumes over 5% too large in our tests."], "caution": "The crystal's structure or ground state is in some doubt; see the notes after the results.", "structure": {"cell": {"a": 2.747, "b": 3.805, "c": 8.283}, "sites": [["V", "2a", 0, 0, 0], ["Pd", "4i", 0, 0, 0.3367]], "relaxed_in": "r²SCAN", "starting_structure": "a measured one from the Crystallography Open Database"}, "values": {"binding_energy_from_the_fermi_level_eV": 511.96, "binding_energy_shift_eV": -0.14, "initial_state_part_eV": 0.6, "screening_part_eV": -0.74, "counted_from": "the Fermi level", "reference_counted_from": "the Fermi level"}, "ground_state": {"method": "r²SCAN", "program": "our DFT code", "energy_above_hull_meV_per_atom": 0, "magnetic_order": "antiferromagnetic"}, "notes_on_the_results": {"notes": ["The spins were started in the crystal's antiferromagnetic order. The reference, vanadium, is calculated with no moments allowed, so any shift includes what the moments themselves do. The calculated moment on V, if it is real, would split the line into a multiplet. That is left out, since the level is averaged over both spins, so a spectrum's tallest peak may lie elsewhere. The hole changes its atom's valence moment from 1.5 to 3.3 μB. A real line then has satellites, and this is the energy of its best screened part.", "The remaining notes are on the crystal's structure and ground state.", "Learned potentials relaxed some other structures of this formula and put them higher, and DFT didn't calculate them, so one may still be lower.", "In its magnetic order, a distortion strains the crystal by up to 0.3%, which is averaged out in the structure that is given."]}, "run_times": {"this_property": ["VASP, r²SCAN ground state with its core levels, 2 runs: 14 s (1 atom, 25×25×25 k-mesh) and 10 min (6 atoms, 972 k-points, spin-polarised) on 16 vCPUs (AMD EPYC).", "VASP, r²SCAN ΔSCF core-level binding energy from a ground state and a core-hole run, 2 runs: 2.9 min (27 atoms, 4×4×4 k-mesh) and 40 min (36 atoms, 48 k-points, spin-polarised) on 16 vCPUs (AMD EPYC).", "Together these used 14 vCPU-hours.", "Its runs, timed or not, include those on its reference."]}}